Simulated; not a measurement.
{"formula": "La2O2Te", "space_group": "I4/mmm", "property": "formation and cohesive energy", "units": {"formation energy": "eV per atom", "cohesive energy": "eV per atom"}, "notes": ["The measured volume is a single paper's, mostly at room temperature, and other papers' can differ from it by 1 or 2%.", "These energies are for 0 K, without zero-point motion, and without spin–orbit coupling unless their method names it.", "The starting structure is a measured one from the Crystallography Open Database, with 5 atoms in the primitive cell.", "A method without structure_from relaxed the crystal itself. Its time sums all of its runs on this crystal, with any search of magnetic orders. A method with structure_from starts from that ground state, whose runs its time leaves out, and so does one with relaxed_again_from, which then relaxes the crystal by its own method. Runs on elements and free atoms, which many crystals share, are mostly left out too. Machines differ, so like runs' times can differ severalfold. K-points are counted before symmetry."], "calculated": {"the local density approximation": [{"method": "LDA", "program": "our DFT code", "notes": ["Its PAW files were made for PBE, and in tests two programs' LDA formation energies typically differed by 0.01 eV per atom, and by 0.02 in oxides."], "values": {"formation energy": -3.221}, "vCPU_hours": 0.039, "longest_run": "Our DFT code, LDA single point (5 atoms, 100 k-points, spin-polarised): 11 s on 4 vCPUs (Intel Xeon)"}], "GGAs": [{"method": "BLYP", "program": "our DFT code", "values": {"formation energy": -3.106}, "vCPU_hours": 0.072, "longest_run": "Our DFT code, BLYP single point (5 atoms, 100 k-points, spin-polarised): 13 s on 4 vCPUs (Intel Xeon)"}, {"method": "PBE", "program": "VASP 6.6.1", "values": {"formation energy": -3.005}}, {"method": "PBE", "program": "our DFT code", "values": {"formation energy": -2.998}, "vCPU_hours": 0.059, "longest_run": "Our DFT code, PBE relaxation (5 atoms, 100 k-points, 7 steps): 20 s on 4 vCPUs (Intel Xeon)"}, {"method": "PBEsol", "program": "our DFT code", "values": {"formation energy": -3.046}, "vCPU_hours": 0.059, "longest_run": "Our DFT code, PBEsol single point with band energies (5 atoms, 100 k-points, bands at 61 k-points): 16 s on 4 vCPUs (Intel Xeon)"}, {"method": "PBEsol", "program": "VASP 6.6.1", "values": {"formation energy": -3.055}}, {"method": "revPBE", "program": "our DFT code", "values": {"formation energy": -2.899}, "vCPU_hours": 0.071, "longest_run": "Our DFT code, revPBE single point (5 atoms, 400 k-points): 15 s on 4 vCPUs (Intel Xeon)"}, {"method": "RPBE", "program": "our DFT code", "values": {"formation energy": -2.886}, "vCPU_hours": 0.051, "longest_run": "Our DFT code, RPBE single point with band energies (5 atoms, 72 k-points, bands at 61 k-points): 16 s on 4 vCPUs (Intel Xeon)"}], "GGAs with dispersion forces": [{"method": "BEEF-vdW", "program": "VASP 6.6.1", "values": {"formation energy": -3.039}}, {"method": "optB86b-vdW", "program": "VASP 6.6.1", "values": {"formation energy": -3.152}}, {"method": "optB88-vdW", "program": "VASP 6.6.1", "values": {"formation energy": -3.223}}, {"method": "PBE+D3", "program": "our DFT code", "values": {"formation energy": -3.056}, "vCPU_hours": 0.062, "longest_run": "Our DFT code, PBE+D3 relaxation (5 atoms, 100 k-points, 5 steps): 17 s on 4 vCPUs (Intel Xeon)"}, {"method": "rev-vdW-DF2", "program": "VASP 6.6.1", "values": {"formation energy": -3.142}}, {"method": "revPBE+D3", "program": "our DFT code", "values": {"formation energy": -3.008}, "vCPU_hours": 0.041, "longest_run": "Our DFT code, revPBE+D3 single point (5 atoms, 100 k-points, spin-polarised): 12 s on 4 vCPUs (Intel Xeon)"}, {"method": "rVV10", "program": "VASP 6.6.1", "values": {"formation energy": -3.14}}, {"method": "vdW-DF-cx", "program": "VASP 6.6.1", "values": {"formation energy": -3.108}}, {"method": "vdW-DF2", "program": "VASP 6.6.1", "values": {"formation energy": -3.254}}, {"method": "vdW-DF3-opt2", "program": "VASP 6.6.1", "values": {"formation energy": -3.163}}], "meta-GGAs": [{"method": "LAK", "program": "VASP 6.6.1", "values": {"formation energy": -3.244}, "notes_on_the_results": {"notes": ["Its formation energy is from double hcp La (space group P6_3/mmc, antiferromagnetic in LAK, unlike the real metal), O₂ molecules and trigonal Te (space group P3_121)."]}}, {"method": "MS2", "program": "VASP 6.6.1", "values": {"formation energy": -3.115}}, {"method": "revTPSS", "program": "VASP 6.6.1", "notes": ["In our tests this functional took one or more elements, which it isn't run on, to energies that seem too low by over 0.1 eV per atom. A compound could do the same."], "values": {"formation energy": -3.068}}, {"method": "r²SCAN", "program": "our DFT code", "values": {"formation energy": -3.302, "cohesive energy": 6.46}, "vCPU_hours": 0.049, "longest_run": "Our DFT code, r²SCAN single point (5 atoms, 100 k-points, spin-polarised): 14 s on 4 vCPUs (Intel Xeon)"}, {"method": "r²SCAN", "program": "VASP 6.6.1", "values": {"formation energy": -3.314, "cohesive energy": 6.46}}, {"method": "r²SCAN+D3", "program": "our DFT code", "values": {"formation energy": -3.334}, "vCPU_hours": 0.066, "longest_run": "Our DFT code, r²SCAN+D3 single point with band energies (5 atoms, 100 k-points, bands at 61 k-points): 18 s on 4 vCPUs (Intel Xeon)"}, {"method": "r²SCAN+D4", "program": "our DFT code", "values": {"formation energy": -3.343}, "vCPU_hours": 0.044, "longest_run": "Our DFT code, r²SCAN+D4 single point (5 atoms, 100 k-points, spin-polarised): 14 s on 4 vCPUs (Intel Xeon)"}, {"method": "r²SCAN+rVV10", "program": "our DFT code", "values": {"formation energy": -3.34, "cohesive energy": 6.67}, "vCPU_hours": 0.048, "longest_run": "Our DFT code, r²SCAN+rVV10 single point with band energies (5 atoms, 100 k-points, bands at 61 k-points): 14 s on 4 vCPUs (AMD EPYC 7R43)"}, {"method": "SCAN", "program": "VASP 6.6.1", "values": {"formation energy": -3.309}}, {"method": "r²SCAN+rVV10, corrected for spin–orbit coupling", "program": "our DFT code", "structure_from": "r²SCAN+rVV10", "spin_orbit_shift_from": {"formation energy": "r²SCAN+rVV10+SOC in our DFT code"}, "values": {"formation energy": -3.338}, "vCPU_hours": 0.033, "longest_run": "Our DFT code, r²SCAN+rVV10+SOC single point with band energies (5 atoms, 75 k-points, with a search for the band edges over many further k-points): 24 s on 4 vCPUs (Intel Xeon Platinum 8259CL)"}, {"method": "r²SCAN, corrected for spin–orbit coupling", "program": "our DFT code", "structure_from": "r²SCAN", "spin_orbit_shift_from": {"formation energy": "r²SCAN+SOC in our DFT code"}, "values": {"formation energy": -3.3}, "vCPU_hours": 0.05, "longest_run": "Our DFT code, r²SCAN+SOC single point with band energies (5 atoms, 75 k-points, with a search for the band edges over many further k-points): 10 s on 16 vCPUs (AMD EPYC)"}], "hybrid functionals": [{"method": "B3LYP", "program": "our DFT code", "values": {"formation energy": -3.307}, "vCPU_hours": 0.48, "longest_run": "Our DFT code, B3LYP relaxation (5 atoms, 75 k-points, 5 steps): 85 s on 16 vCPUs (Intel Xeon)"}, {"method": "HSE06", "program": "our DFT code", "values": {"formation energy": -3.183}, "vCPU_hours": 0.22, "longest_run": "Our DFT code, HSE06 single point with band energies (5 atoms, 147 k-points, bands at 4 k-points): 21 s on 16 vCPUs (Intel Xeon)"}, {"method": "HSE06+D3", "program": "our DFT code", "values": {"formation energy": -3.256}, "vCPU_hours": 0.15, "longest_run": "Our DFT code, HSE06 single point with band energies (5 atoms, 147 k-points, bands at 4 k-points): 15 s on 16 vCPUs (Intel Xeon)"}, {"method": "HSEsol", "program": "our DFT code", "values": {"formation energy": -3.238}, "vCPU_hours": 0.54, "longest_run": "Our DFT code, HSEsol relaxation (5 atoms, 75 k-points, 6 steps): 62 s on 16 vCPUs (Intel Xeon)"}, {"method": "PBE0", "program": "our DFT code", "values": {"formation energy": -3.224}, "vCPU_hours": 0.36, "longest_run": "Our DFT code, PBE0 relaxation (5 atoms, 75 k-points, 5 steps): 45 s on 16 vCPUs (Intel Xeon)"}, {"method": "r²SCAN0", "program": "our DFT code", "values": {"formation energy": -3.422}, "vCPU_hours": 0.35, "longest_run": "Our DFT code, r²SCAN0 single point with band energies (5 atoms, 147 k-points, bands at 4 k-points): 47 s on 16 vCPUs (Intel Xeon)"}, {"method": "r²SCANh", "program": "our DFT code", "values": {"formation energy": -3.353}, "vCPU_hours": 0.23, "longest_run": "Our DFT code, r²SCAN single point with band energies (5 atoms, 100 k-points, bands at 61 k-points): 19 s on 4 vCPUs (Intel Xeon)"}, {"method": "HSE06, corrected for spin–orbit coupling", "program": "our DFT code", "structure_from": "HSE06", "spin_orbit_shift_from": {"formation energy": "r²SCAN+SOC in our DFT code"}, "values": {"formation energy": -3.181}, "vCPU_hours": 0.17, "longest_run": "Our DFT code, HSE06+SOC single point with band energies (5 atoms, 32 k-points, bands at 2 k-points): 32 s on 16 vCPUs (AMD EPYC)"}]}, "without_a_value": [{"methods": ["HSE06 in VASP"], "why": "It gave no result. The electrons did not reach self-consistency."}, {"methods": ["AM05 in VASP"], "why": "It ran, and gave no value of this that we count. Its report says: Elemental O couldn't be calculated in AM05, so there is no formation energy."}, {"methods": ["r²SCAN in ABINIT"]}, {"methods": ["r²SCAN-L in VASP"], "why": "Our set-up doesn't run it."}, {"methods": ["OFR2 in VASP"], "why": "Our set-up doesn't run it."}]}